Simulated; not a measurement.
{"formula": "Ca2(BO3)Cl", "space_group": "P2_1/c", "property": "lattice thermal conductivity", "of": {"temperature_K": 600}, "method": {"name": "the phonons' Boltzmann equation with three-phonon, four-phonon and isotope scattering, and wave-like tunnelling between branches, on forces from r²SCAN", "program": "The DFT code, phono3py 4.13 and FourPhonon 1.3, with our own scripts for the force constants", "known_error": "In our test of r²SCAN near 300 K on 44 crystals that are bonded in three dimensions, it lay typically 13% above single crystals' measured values and 50% above polycrystals', and one in ten was off by a factor of 2."}, "notes": ["The conductivity is a mean over directions, for the perfect lattice as it is at 0 K, whether or not that survives to this temperature.", "The force constants were fitted to the forces in 70 randomly displaced supercells, with Born charges found by perturbation theory with r²SCAN.", "The strongest bonds set the cubic forces' share, which says little of a loosely held atom.", "The carriers' medians are weighted by the heat that each mode carries, and that of the free path needn't be the product of the other two. These medians follow whichever modes still carry the heat, so more scattering can raise them.", "Branches are counted from the lowest at each wavevector.", "The phonons' mesh has 195 wavevectors, and a listed mode's share of the heat is that of all its equivalent wavevectors together. The modes nearest Γ also stand for the longer waves that the mesh misses, so their shares, and those of the lowest frequencies, depend on the mesh. The four-phonon rates are sampled at random, so the lifetime and share of a mode that is scattered mostly that way can be far off.", "Tunnelling between branches is in the conductivity, and is left out of the shares of the heat and of the medians.", "An element's sites are numbered in the order in which the structure lists them.", "Wavevectors q are in the reciprocal axes of the conventional cell.", "The remaining notes are on the crystal's structure and ground state.", "The gap in r²SCAN is typically 20 to 30% too narrow, by our tests."], "values": {"conductivity_W_per_m_K": 2.0, "conductivity_by_axis_W_per_m_K": {"a": 2.1, "b": 2.2, "c": 1.8}, "principal_conductivities_W_per_m_K": [1.8, 2.1, 2.2], "isotopically_pure_conductivity_W_per_m_K": 2.1, "conductivity_in_100_nm_grains_W_per_m_K": 1.8, "conductivity_by_axis_within_one_100_nm_grain_W_per_m_K": {"a": 1.9, "b": 2.0, "c": 1.6}, "frequency_below_which_heat_is_carried_in_100_nm_grains_cm-1": {"50%": 76, "90%": 199}, "percent_of_heat_by_the_lowest_three_branches_in_100_nm_grains": 54, "lattice_thermal_diffusivity_mm2_per_s": 0.81, "isochoric_heat_capacity_MJ_per_m3_K": 2.48, "heat_carriers": {"median_free_path_nm": 9.0, "median_speed_km_per_s": 3.1, "median_lifetime_ps": 2.7, "percent_of_heat_capacity_that_carries_half_the_heat": 0.92}, "frequency_below_which_heat_is_carried_cm-1": {"50%": 67, "90%": 187}, "percent_of_heat_by_frequency_cm-1": {"0 to 50": 31, "50 to 100": 42, "100 to 150": 12, "150 to 200": 6, "200 to 250": 3, "250 to 300": 2, "over 300": 4}, "percent_of_heat_by_branch": {"1": 23, "2": 22, "3": 13, "4": 8, "5": 8, "6": 2, "7 to 84": 23}, "modes_that_carry_the_most_heat": [{"branch": 2, "at": "q = (0, 0, 1/3)", "equivalent_wavevectors": 2, "frequency_cm-1": 35, "speed_km_per_s": 3.8, "lifetime_ps": 15, "percent_of_heat": 3.3}, {"branch": 2, "at": "q = (1/13, 1/5, 0)", "equivalent_wavevectors": 4, "frequency_cm-1": 37, "speed_km_per_s": 3.8, "lifetime_ps": 11, "percent_of_heat": 3.1}, {"branch": 3, "at": "q = (0, 1/5, 0)", "equivalent_wavevectors": 2, "frequency_cm-1": 54, "speed_km_per_s": 6.7, "lifetime_ps": 4.8, "percent_of_heat": 2.7}, {"branch": 1, "at": "q = (1/13, 1/5, 0)", "equivalent_wavevectors": 4, "frequency_cm-1": 33, "speed_km_per_s": 3.2, "lifetime_ps": 12, "percent_of_heat": 2.5}, {"branch": 1, "at": "q = (1/13, 0, 0)", "equivalent_wavevectors": 2, "frequency_cm-1": 20, "speed_km_per_s": 3.1, "lifetime_ps": 26, "percent_of_heat": 2.5}, {"branch": 3, "at": "q = (1/13, 0, 0)", "equivalent_wavevectors": 2, "frequency_cm-1": 36, "speed_km_per_s": 5.4, "lifetime_ps": 8.6, "percent_of_heat": 2.4}, {"branch": 5, "at": "q = (0, 1/5, 1/3)", "equivalent_wavevectors": 4, "frequency_cm-1": 79, "speed_km_per_s": 5.4, "lifetime_ps": 3.5, "percent_of_heat": 2.4}, {"branch": 4, "at": "q = (0, 0, 1/3)", "equivalent_wavevectors": 2, "frequency_cm-1": 58, "speed_km_per_s": 5.7, "lifetime_ps": 4.2, "percent_of_heat": 2.1}], "heat_capacity_weighted_anharmonic_linewidth_percent_of_frequency": 3.9, "cubic_forces_at_classical_thermal_displacements_percent_of_harmonic": 20, "four_phonon_percent_of_heat_carrying_phonons_scattering": 15, "tunnelling_percent_of_conductivity": 26}, "structure": {"cell": {"a": 3.937, "b": 8.69, "c": 12.383, "beta": 100.43}, "sites": [["Ca", "4e", 0.1703, 0.1205, 0.1169], ["Ca", "4e", 0.2049, 0.6179, 0.1389], ["B", "4e", 0.2095, 0.1337, 0.8442], ["O", "4e", 0.0166, 0.1403, 0.9273], ["O", "4e", 0.2761, 0.2299, 0.2954], ["O", "4e", 0.3013, 0.5098, 0.3117], ["Cl", "4e", 0.3033, 0.6267, 0.9119]], "relaxed_in": "r²SCAN", "starting_structure": "a measured one from the Crystallography Open Database"}, "ground_state": {"method": "r²SCAN", "program": "dft", "energy_above_hull_meV_per_atom": 0, "magnetic_order": "none"}, "notes_on_the_results": {"notes": ["The direction of the lowest principal value lies 11° from the normal to a and b.", "The conductivity would be 16% higher without four-phonon scattering, and unchanged in the relaxation-time approximation.", "Our own correction for the longest sound waves, which phono3py's mesh samples poorly, gives 11% of the conductivity.", "The grains' walls are taken to scatter every phonon. The conductivity in grains includes 0.52 W/(m K) of tunnelling, which was calculated again with the walls' scattering added to the modes' widths. The values by axis within one grain include tunnelling.", "Tunnelling isn't calculated again for the mean values without four-phonon scattering and with one isotope of each element, but is held at 0.52 W/(m K).", "By the fitted force constants, the lowest optical mode at Γ is 60 cm⁻¹, moving the atoms mostly along a, with 50% of its kinetic energy on Ca (28% on Ca2 and 22% on Ca1), 28% on O (10% on O2) and 15% on Cl; and the lowest mode of the waves that double the cell, at q = (0, 0, 1/2), is 38 cm⁻¹, moving the atoms mostly along a, with 47% of its kinetic energy on Ca (24% on Ca2 and 23% on Ca1), 28% on O and 19% on Cl. Under 40 cm⁻¹ the fit can be off by tens of cm⁻¹, and can hide a weak instability. A mode can be low because its atoms are heavy, so these shares needn't show which atom is held most loosely.", "A separate calculation of its harmonic spectrum, by frozen waves, found no imaginary mode at its own wavevectors."]}, "run_times": {"this_property": ["Drawing of randomly displaced supercells: 4 s on 4 vCPUs (AMD EPYC).", "r²SCAN single point, 62 runs: from 8 s (112 atoms, 2 k-points) to 30 s (140 atoms, 4 k-points) on 16 vCPUs (AMD EPYC), summing to 16 min.", "r²SCAN single point, 12 runs (84 atoms, 2 k-points): 20 to 28 s each on 4 vCPUs (AMD EPYC), summing to 5.1 min.", "r²SCAN DFPT permittivity and Born charges with their ground state (28 atoms, 24 k-points, further k-points of its own for the field's response): 19 s on 16 vCPUs (AMD EPYC).", "phono3py and FourPhonon, phonon Boltzmann transport with three-phonon scattering and randomly sampled four-phonon processes, after a fit of force constants to given forces (28 atoms, 195 three-phonon q-points): 7.0 min on 16 vCPUs (Intel Xeon).", "Together these used 6.5 vCPU-hours."]}}